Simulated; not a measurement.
{"formula": "Ti6Ge2As", "space_group": "P-62m", "property": "electric field gradients and quadrupole couplings", "method": {"name": "r²SCAN", "program": "dft", "known_error": "In our tests on 74 crystals, 83 quadrupole couplings of various elements lay typically 10% from the measured ones, and within 25% four times in five, though small ones can be far off."}, "notes": ["The gradients are for atoms at rest. Vzz is the tensor's principal value of largest size. A coupling is the size of eQVzz/h, for the isotope's tabulated quadrupole moment Q (Stone, IAEA, INDC(NDS)-0833, 2021). A site's number counts its element's sites in the structure's order."], "caution": "Some of these results are doubtful; see the notes after them.", "structure": {"cell": {"a": 6.875, "c": 3.546}, "sites": [["Ti", "3f", 0.2575, 0, 0], ["Ti", "3g", 0.5972, 0, 0.5], ["Ge", "2c", "1/3", "2/3", 0], ["As", "1b", 0, 0, 0.5]], "relaxed_in": "r²SCAN", "starting_structure": "a guess, made by putting other elements into a known structure and scaling its cell"}, "values": {"sites": {"Ti1": {"Vzz_1e21_V_per_m2": 1.59, "asymmetry": 0.25, "isotope": "49Ti", "quadrupole_coupling_size_MHz": 9.47, "highest_NQR_line_MHz": 2.02}, "Ti2": {"Vzz_1e21_V_per_m2": 1.96, "asymmetry": 0.21, "isotope": "49Ti", "quadrupole_coupling_size_MHz": 11.7, "highest_NQR_line_MHz": 2.5}, "Ge": {"Vzz_1e21_V_per_m2": 7.09, "asymmetry": 0.0, "isotope": "73Ge", "quadrupole_coupling_size_MHz": 33.6, "highest_NQR_line_MHz": 5.6}, "As": {"Vzz_1e21_V_per_m2": -5.89, "asymmetry": 0.0, "Vzz_axis": "along c", "isotope": "75As", "quadrupole_coupling_size_MHz": 44.3, "highest_NQR_line_MHz": 22.1}}}, "ground_state": {"method": "r²SCAN", "program": "dft", "energy_above_hull_meV_per_atom": 0, "magnetic_order": "none"}, "notes_on_the_results": {"notes": ["By Löwdin's projections, As's p orbital along the axis of Vzz holds 1.31 electrons, and the two across it 1.33 each on average. These counts move charge from anions to cations, so they compare only between sites with like neighbours, and to about 0.03 electron. In our tests an imbalance of under 0.2 electron followed the gradient poorly.", "At Ti1, Ti2 and Ge, a coarser mesh of k-points may change the gradient by up to a quarter, or by 0.04 × 10²¹ V/m² where it is small."]}, "run_times": {"this_property": ["r²SCAN single point with electric field gradients (9 atoms, 3,312 k-points): 19 s on 16 vCPUs (AMD EPYC).", "r²SCAN single point with electric field gradients (9 atoms, 1,800 k-points): 44 s on 4 vCPUs (AMD EPYC).", "r²SCAN single point (9 atoms, 686 k-points): 36 s on 4 vCPUs (Intel Xeon).", "Together these used 10 vCPU-minutes."]}}